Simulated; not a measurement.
{"formula": "VO", "space_group": "Pmmn", "property": "relaxed structure and ground state", "method": {"name": "r²SCAN+D3", "program": "dft", "in_general": "The crystal is relaxed with density functional theory in a plane-wave PAW code, using r²SCAN+D3, with spin. That is r²SCAN, a meta-GGA functional, with the D3(BJ) correction for dispersion forces. DFT starts from a learned potential's guess (PET-MAD or PET-OMat) where that lies near the starting structure, and from the starting structure too where the guess goes far. A few collinear magnetic orders are tried wherever a moment survives, and the relaxation keeps the starting symmetry unless such an order lowers it. All this is at 0 K, for perfectly ordered crystals, without zero-point energy, spin–orbit coupling or a Hubbard U. D3 adds an attraction between pairs of atoms, whose strength goes by their elements and their numbers of neighbours. It is used with Becke–Johnson damping and without its three-body term. D4 has one, but its pair terms differ too, since they depend on charges and have other fitted numbers. In the binding between layers, chains or molecules, that difference outweighed the triples in about half of 38 crystals that we compared. For some elements the pairs' strength can change abruptly with the number of neighbours, which put steps of up to 75 meV per atom in the energies of their measured crystals as we scaled the cells. Such steps turned up with Cr, Mn, Fe, Co, Ni, Ge, Mo, Tc, Ru, Pd, In, Sn, W, Re, Tl and Pb, though seldom with some of them.", "caveats": ["Real VO has many of both its V and its O sites empty. This is the ideal structure, with none empty."]}, "values": {"volume_Å3_per_atom": 9.57, "density_g_per_cm3": 5.81, "formation_energy_eV_per_atom": -2.24, "band_gap_eV": 1.56, "least_direct_gap_eV": 1.89, "magnetic_order": "antiferromagnetic", "net_spin_moment_μB_per_formula_unit": 0.0, "largest_atomic_spin_moment_μB": 2.03}, "structure": {"origin_choice": 2, "cell": {"a": 3.14, "b": 4.22, "c": 2.889}, "sites": [["V", "2a", 0.25, 0.25, 0.203], ["O", "2b", 0.25, 0.75, 0.2924]], "relaxed_in": "r²SCAN+D3", "starting_structure": "a calculated one from the Materials Project", "before_relaxation": {"space_group": "Fm-3m", "cell": {"a": 4.419}, "sites": [["V", "4a", 0, 0, 0], ["O", "4b", 0.5, 0.5, 0.5]]}}, "notes_on_the_results": {"notes": ["Relaxed VO: space group Pmmn, 4 atoms in the primitive cell, 9.57 Å³ per atom, 5.81 g/cm³", "The crystal began in space group Fm-3m with 2 atoms in the primitive cell, and lost some of that symmetry.", "Neighbours: V has 6 O (2 at 2.12, 2 at 2.13 and 2 at 2.14 Å) [VO₆ octahedron, angles 85 to 95°]. O has 6 V (2 at 2.12, 2 at 2.13 and 2 at 2.14 Å). The shortest V–V distance is 2.88 Å.", "Formation energy: −2.240 eV per atom, from bcc V (space group Im-3m) and O₂ molecules.", "Magnetism: antiferromagnetic, with no net moment. Spins are opposed in all of the V–V pairs at 2.88 Å and in none at 3.14 Å. The spins form (001) layers 1.2 to 1.7 Å apart, two up and two down. In the usual cubic axes of the undistorted crystal, they are (110) layers. The pairs that O bridges at over 140° are V–O–V at 4.22 Å (166°), all parallel; and V–O–V at 4.27 Å (179°), all opposed. The moments within atomic spheres, whose radii are about 0.4 of each atom's shortest bond and so grow with it, are V ±2.03 μB.", "This is the lowest state found from nine collinear starts. On the structure relaxed from parallel spins, rougher runs with fewer k-points give the states these energies in meV per V, by the share of V–V pairs that are opposed: 2/3 at 3.07 Å and 1/3 at 4.34 Å, −400; 2/3 at 3.07 Å and none at 4.34 Å, −368; 7/12 at 3.07 Å and half at 4.34 Å, −357; this order (half at 3.07 Å and 2/3 at 4.34 Å), −334; half at 3.07 Å and all at 4.34 Å, −329; parallel, 0. With each relaxed and with the full k-points, this state lies 478 meV per V below parallel spins. The order that is lowest in the list was relaxed too, and ended clearly higher. The list leaves out further states, from −225 up. In the list, the state at 0 is a metal.", "Band gap (r²SCAN+D3): 1.56 eV, indirect. The least direct gap is 1.89 eV. That is in the zone of the magnetic cell, which is twice as large as the crystal's primitive cell and folds its bands."]}, "run_times": {"this_calculation": ["The learned potential PET-OMat, first guess at the structure, which DFT may not use (2 atoms): 6 s on 4 vCPUs (AMD EPYC).", "r²SCAN+D3 single point, 14 runs: from 3 s (2 atoms, 10×10×10 k-mesh, light settings) to 19 s (8 atoms, 490 k-points, spin-polarised) on 4 vCPUs (Intel Xeon), summing to 2.3 min.", "r²SCAN+D3 relaxation, 8 runs (spin-polarised): from 3 s (4 atoms, 245 k-points, 2 steps) to 70 s (8 atoms, 108 k-points, 9 steps) on 4 vCPUs (Intel Xeon), summing to 4.3 min.", "r²SCAN+D3 relaxation, 3 runs (8 atoms, spin-polarised): from 4 s (128 k-points, 2 steps) to 38 s (338 k-points, 2 steps) on 16 vCPUs, summing to 70 s.", "r²SCAN+D3 single point with band energies (8 atoms, 490 k-points, bands at 151 k-points, spin-polarised): 9 s on 16 vCPUs (Intel Xeon).", "r²SCAN+D3 single point with band energies, 2 runs (8 atoms, 490 k-points, spin-polarised): 21 s (bands at 27 k-points) and 22 s (bands at 45 k-points) on 4 vCPUs (Intel Xeon).", "s-dftd3, D3 dispersion energies at several volumes (8 atoms): 1 s on 4 vCPUs (AMD EPYC).", "Together these used 51 vCPU-minutes."]}}